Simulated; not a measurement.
{"formula": "LiH2SeI", "space_group": "Pmma", "property": "band gap", "method": {"name": "HSE06, without phonons or spin–orbit coupling, but for the values that name the coupling", "program": "dft", "known_error": "In our tests on crystals other than halides to which it gave 4 to 6 eV, HSE06 missed 14 measured band gaps by 0.4 eV on average, nearly always too narrow, and 28 edges of absorption by as much, either way."}, "notes": ["HSE06's band edges were sought on its k-mesh, at points where the ground state's bands lie at or near their edges, and where its own levels pointed to a narrower gap. So a place that symmetry doesn't fix is usually taken from those bands, and is only rough.", "The change that spin–orbit coupling makes to the gap is from HSE06 made self-consistent with it.", "Coordinates of k are in the reciprocal axes of the conventional cell."], "structure": {"cell": {"a": 7.297, "b": 4.261, "c": 6.673}, "sites": [["Li", "2a", 0, 0, 0], ["H", "4k", 0.25, 0.2453, 0.4625], ["Se", "2e", 0.25, 0, 0.3063], ["I", "2f", 0.25, 0.5, 0.8438]], "relaxed_in": "r²SCAN+rVV10", "starting_structure": "a calculated one, made by putting other elements into a structure from the Materials Project or the Crystallography Open Database and relaxing it with the learned potential PET-OMat"}, "values": {"band_gap_eV": 4.26, "gap_type": "indirect", "valence_top_at": "near k = (0.33, 0, 0)", "conduction_bottom_at": "zone-boundary point k = (0, 0.5, 0.5)", "least_direct_gap_eV": 4.54, "least_direct_gap_at": "zone-boundary point k = (0, 0.5, 0.5)", "band_gap_with_spin_orbit_eV": 4.06, "least_direct_gap_with_spin_orbit_eV": 4.23}, "ground_state": {"method": "r²SCAN+rVV10", "program": "dft", "energy_above_hull_meV_per_atom": 22, "band_gap_eV": 3.63, "band_gap_with_spin_orbit_eV": 3.45, "magnetic_order": "none"}, "run_times": {"this_property": ["HSE06 single point with band energies, 2 runs (10 atoms): 7 s (24 k-points, bands at 2 k-points) and 14 s (45 k-points, bands at 8 k-points) on 16 vCPUs (AMD EPYC).", "HSE06+SOC single point with band energies (10 atoms, 24 k-points, bands at 2 k-points): 74 s on 16 vCPUs (Intel Xeon).", "Together these used 25 vCPU-minutes."]}}